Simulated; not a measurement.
{"formula": "ZrFe4Ir", "space_group": "F-43m", "property": "orbital make-up of the electronic states", "method": {"name": "r²SCAN, with Löwdin's projections of the states", "program": "our DFT code", "known_error": "In our tests on 61 crystals, our DFT code and VASP agreed within 0.05 eV on a centre and 1 point on a share nine times in ten, but another choice of orbitals often changes a share by 10 to 60% of itself, and typically moves a centre by 0.1 eV, or by 0.3 for an early metal's d and 0.7 for a metal's p."}, "notes": ["Our DFT code projects the states on free atoms' orbitals, made orthogonal by Löwdin's method, and our own script averages over energy, so counts and shares are approximate.", "A shell's centre is the mean energy of the middle 80% of its filled states, over all its element's atoms, and its marks are the means around their 10% and 90% points. Its count includes its share of the bonds, so a formally empty shell has one too.", "Energies are from the Fermi level, and states are counted down to −12 eV, or −17 for Zr 4d. A shell may have gaps between its marks, so its centre is a mean and needn't be a level. Weight in a distant band can pull a mark far out, and the centre too.", "Densities of states are of both spins, and are converged to about 5%, except beside narrow peaks and in dips. Those at the Fermi level are averaged over about 0.1 eV, so beside a steep edge they take in its tail.", "The rest of the states lies in shells that aren't named, such as most elements' outer s, or in no orbital, as between the atoms. Most metals' empty p shells aren't projected on, so their neighbours' counts and shares take in part of that weight.", "These states are calculated without spin–orbit coupling, which would split Ir 5d.", "The remaining notes are on the crystal's structure and ground state.", "r²SCAN puts the magnetic metals Cr, Fe and Co too low in energy beside many of their compounds, so one that has been made can seem unstable, most of all where that element is among its competing phases.", "The magnetic orders were compared without spin–orbit coupling, which is strong on Ir, and can change which is lowest.", "r²SCAN can give a metal moments that are too large, or that the real one lacks, and can choose the wrong order."], "structure": {"cell": {"a": 6.899}, "sites": [["Zr", "4a", 0, 0, 0], ["Fe", "16e", 0.6245, 0.6245, 0.6245], ["Ir", "4c", 0.25, 0.25, 0.25]], "relaxed_in": "r²SCAN", "starting_structure": "a calculated one from the Alexandria database"}, "values": {"filled_shells": {"Zr 4d": {"electrons_per_atom": 3.2, "centre_eV": -2.75, "lower_mark_eV": -5.3, "upper_mark_eV": -0.8}, "Fe 3d": {"electrons_per_atom": 6.7, "centre_eV": -2.72, "lower_mark_eV": -4.7, "upper_mark_eV": -1.0}, "Ir 5d": {"electrons_per_atom": 8.0, "centre_eV": -2.99, "lower_mark_eV": -4.8, "upper_mark_eV": -1.2}}, "states_at_the_fermi_level_per_eV_per_atom": 0.77, "mean_states_per_eV_per_atom_in_ranges_from_the_fermi_level": {"−1.5 to 0 eV": 1.02, "−0.3 to 0 eV": 0.67, "0 to 0.3 eV": 0.84, "0 to 1.5 eV": 0.74}, "shares_at_the_fermi_level_percent": {"Fe 3d": 54, "Zr 4d": 18, "Ir 5d": 16, "the rest": 12}, "states_at_the_fermi_level_per_eV_per_atom_of_its_element": {"Zr 4d": 0.85, "Fe 3d": 0.62, "Ir 5d": 0.72}}, "ground_state": {"method": "r²SCAN", "program": "our DFT code", "energy_above_hull_meV_per_atom": 93, "magnetic_order": "ferromagnetic"}, "notes_on_the_results": {"notes": ["Within 1.5 eV of the Fermi level the density of states, per eV and atom and averaged over about 0.1 eV, is highest (2.11) at the lower end of that range. Within 1.5 eV of the Fermi level it is lowest (0.29) at −0.65 eV."]}, "run_times": {"this_property": ["Our DFT code, r²SCAN single point with density of states (6 atoms, 9×9×9 k-mesh, 17×17×17 k-mesh for the density of states, spin-polarised): 56 s on 4 vCPUs (AMD EPYC)."]}}